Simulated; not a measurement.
{"formula": "CsRbPdSe2", "space_group": "Imm2", "property": "electric field gradients and quadrupole couplings", "method": {"name": "r²SCAN+rVV10", "program": "dft", "known_error": "In our tests on 74 crystals, 83 quadrupole couplings of various elements lay typically 10% from the measured ones, and within 25% four times in five, though small ones can be far off."}, "notes": ["The gradients are for atoms at rest. Vzz is the tensor's principal value of largest size. A coupling is the size of eQVzz/h, for the isotope's tabulated quadrupole moment Q (Stone, IAEA, INDC(NDS)-0833, 2021)."], "caution": "The crystal's structure or ground state is in some doubt; see the notes after the results.", "structure": {"cell": {"a": 3.815, "b": 7.721, "c": 10.326}, "sites": [["Cs", "2a", 0, 0, 0], ["Rb", "2a", 0, 0, 0.3875], ["Pd", "2b", 0, 0.5, 0.192], ["Se", "4d", 0, 0.2098, 0.6915]], "relaxed_in": "r²SCAN+rVV10", "starting_structure": "a calculated one from the Open Quantum Materials Database"}, "values": {"sites": {"Cs": {"Vzz_1e21_V_per_m2": 8.84, "asymmetry": 0.44, "isotope": "133Cs", "quadrupole_coupling_size_MHz": 0.733, "highest_NQR_line_MHz": 0.154}, "Rb": {"Vzz_1e21_V_per_m2": 4.42, "asymmetry": 0.6, "Vzz_axis": "along a (towards a neighbouring Rb)", "isotope": "87Rb", "quadrupole_coupling_size_MHz": 14.3, "highest_NQR_line_MHz": 7.56}, "Pd": {"Vzz_1e21_V_per_m2": null}, "Se": {"Vzz_1e21_V_per_m2": -21.7, "asymmetry": 0.19}}}, "ground_state": {"method": "r²SCAN+rVV10", "program": "dft", "energy_above_hull_meV_per_atom": 8, "magnetic_order": "none"}, "notes_on_the_results": {"notes": ["In 10²¹ V/m², Vzz comes out as −4.5 (asymmetry 0.54) at Pd. That isn't given as a value, since it's what is left of large parts that cancel, on which our codes have disagreed.", "The remaining notes are on the crystal's structure and ground state.", "At its size, the gap in r²SCAN+rVV10 is typically 20 to 40% too narrow, by our tests, and can be under half the real one."]}, "run_times": {"this_property": ["r²SCAN+rVV10 single point with electric field gradients (5 atoms, 288 k-points): 9 s on 4 vCPUs (AMD EPYC)."]}}